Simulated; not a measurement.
{"formula": "Sc3Pt5", "space_group": "Cmmm", "property": "relaxed structure and formation energy", "method": {"name": "r²SCAN", "program": "our DFT code", "known_error": "On alloys and other crystals with few anions or none in our tests, it missed measured formation enthalpies by 0.05 eV per atom and volumes by 1.5% on average. Its competing phases and elements may have used any of our builds. Put on one zero, their energies agreed within 0.13 meV per atom in nine of ten, but about one magnetic run in fifty ended in another state."}, "notes": ["A learned potential took the relaxation's first steps, and DFT finished it. No distortion of lower symmetry was looked for, except any that an order of spins or orbitals brings, so the crystal may be unstable against one.", "The values with spin–orbit coupling rest on a further run, with no atom moved. All the others leave it out. In our tests on six compounds, our DFT code and VASP differed by 0.01 eV per atom on average in the coupling's effect on the formation energy.", "The hull is built from a list of measured and predicted phases of these elements, in the same method. Most of those were relaxed by a learned potential and then loosely by DFT, which in a few left the potential's cell as it was.", "In our tests the cohesive energies of 22 transition metals missed by 0.4 eV per atom on average, and a compound carries its elements' errors in proportion.", "The states at the Fermi level are averaged over about 0.1 eV.", "A label such as Sc1 counts that element's sites, in the structure's order.", "The formation energy is relative to hcp Sc (ferromagnetic in r²SCAN, unlike the real metal; the moments lower that metal by about 40 meV per Sc atom) and fcc Pt.", "Our list of phases has no other structure of this formula, so none was compared."], "values": {"formation_energy_eV_per_atom": -1.214, "energy_above_hull_meV_per_atom": 30, "cohesive_energy_eV_per_atom": 6.27, "band_gap_eV": 0.0, "states_at_fermi_level_per_eV_per_atom": 0.45, "unenhanced_sommerfeld_coefficient_mJ_per_K2_per_mol_of_atoms": 1.06, "density_g_per_cm3": 13.8, "volume_Å3_per_atom": 16.7, "magnetic_order": "none", "formation_energy_with_spin_orbit_eV_per_atom": -1.18, "band_gap_with_spin_orbit_eV": 0.0, "states_at_fermi_level_with_spin_orbit_per_eV_per_atom": 0.46, "dimensions_of_bonding": 3, "is_polar": false, "nearest_neighbours_Å": {"Sc–Pt": 2.69}, "neighbours": {"Sc1": "8 Pt (4 at 2.69 and 4 at 2.80 Å) and 4 Sc at 3.21 Å [cuboctahedron]", "Sc2": "10 Pt (4 at 2.77, 4 at 2.87 and 2 at 2.89 Å) and 3 Sc (2 at 3.21 and 1 at 3.51 Å)", "Pt1": "4 Sc at 2.77 Å and 8 Pt (4 at 2.80 and 4 at 3.03 Å) [cuboctahedron]", "Pt2": "6 Sc (2 at 2.80 and 4 at 2.87 Å) and 6 Pt (2 at 2.80 and 4 at 2.99 Å) [cuboctahedron]", "Pt3": "6 Sc (2 at 2.69, 2 at 2.77 and 2 at 2.89 Å) and 6 Pt (4 at 2.99 and 2 at 3.03 Å)"}, "lowest_mixture_of_other_formulas": [{"formula": "ScPt2", "space_group": "I4_1/amd", "share_of_atoms": 0.75, "formation_energy_eV_per_atom": -1.218, "structure_is_from": "Alexandria"}, {"formula": "ScPt", "space_group": "Cmcm", "share_of_atoms": 0.25, "formation_energy_eV_per_atom": -1.32, "structure_is_from": "OQMD"}], "energy_above_that_mixture_meV_per_atom": 30}, "structure": {"cell": {"a": 7.526, "b": 8.286, "c": 4.286}, "sites": [["Sc", "2a", 0, 0, 0], ["Sc", "4j", 0, 0.2885, 0.5], ["Pt", "2b", 0.5, 0, 0], ["Pt", "4e", 0.25, 0.25, 0], ["Pt", "4h", 0.2157, 0, 0.5]], "relaxed_in": "r²SCAN", "before_relaxation": {"source": "a calculated one from the Alexandria database", "space_group": "Cmmm", "cell": {"a": 7.593, "b": 8.326, "c": 4.306}, "sites": [["Sc", "2a", 0, 0, 0], ["Sc", "4j", 0, 0.2876, 0.5], ["Pt", "2b", 0.5, 0, 0], ["Pt", "4e", 0.25, 0.25, 0], ["Pt", "4h", 0.2166, 0, 0.5]]}}, "notes_on_the_results": {"notes": ["The ScPt in the mixture lies 15 meV per atom below a measured form, which is in space group Pm-3m (COD 1523662).", "The relaxed crystal is itself among the listed phases, one from Alexandria.", "No lower state came from starting with parallel spins."]}, "run_times": {"relaxation_and_ground_state": ["The learned potential PET-MAD, first guess at the structure, which DFT may not use (8 atoms): 19 s on 4 vCPUs (AMD EPYC).", "Our DFT code, r²SCAN single point, 5 runs (8 atoms): from 9 s (64 k-points, spin-polarised) to 20 s (700 k-points) on 4 vCPUs (AMD EPYC), summing to 70 s.", "Our DFT code, r²SCAN relaxation (8 atoms, 300 k-points, 5 steps): 9 s on 16 vCPUs (AMD EPYC).", "Our DFT code, r²SCAN single point with band energies (8 atoms, 336 k-points, bands at 274 k-points): 7 s on 16 vCPUs (AMD EPYC).", "Our DFT code, r²SCAN single point with density of states (8 atoms, 128 k-points, 1,024-point k-mesh for the density of states): 12 s on 4 vCPUs (AMD EPYC).", "Our DFT code, r²SCAN+SOC single point with density of states (8 atoms, 128 k-points, 1,024-point k-mesh for the density of states): 20 s on 16 vCPUs (AMD EPYC).", "Together these used 16 vCPU-minutes."]}}